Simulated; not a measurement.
{"formula": "Zr4CuP", "space_group": "P4/mcc", "property": "dilute substitutional solute", "of": {"solute": "B", "on_the_site_of": "P"}, "method": {"name": "r²SCAN supercell, relaxed in a fixed cell and corrected for its strain", "program": "dft", "known_error": "In pure non-magnetic metals, plain r²SCAN missed 22 measured heats of solution by 0.13 eV on average and up to 0.5, 32 changes of volume by 0.6 Å³ and up to 3.8, with transition metals' the worst, and 18 bindings with a vacancy by 0.07 eV and up to 0.2, and all three heats at saturation were 0.3 to 0.7 eV too high; no compound was checked."}, "notes": ["One atom of B took the place of one of P in a supercell of 48 atoms that repeats every 10.6 Å, and the atoms were relaxed in the fixed cell."], "values": {"replaces": "P", "heat_of_solution_from_its_element_eV": -1.4, "chemical_potential_of_the_replaced_atom_for_that_heat_from_its_element_eV": -3.6, "heat_of_solution_at_saturation_eV": 0.17, "change_of_volume_Å3_per_solute_atom": -4.4}, "structure": {"cell": {"a": 6.499, "c": 5.355}, "sites": [["Zr", "8m", 0.1599, 0.3465, 0], ["Cu", "2a", 0, 0, 0.25], ["P", "2c", 0.5, 0.5, 0.25]], "relaxed_in": "r²SCAN", "starting_structure": "a calculated one from the Materials Project"}, "ground_state": {"method": "r²SCAN", "program": "dft", "energy_above_hull_meV_per_atom": 65, "magnetic_order": "none"}, "notes_on_the_results": {"notes": ["Its heat of solution on P is −1.40 eV, counted from α-rhombohedral B (space group R-3m), so dissolving it gives off heat. By these energies the host lies above a mixture of other phases, and so can't grow in equilibrium. The conditions that those would set stand in for its growth, with a chemical potential, counted from the element at 0 K, of −3.60 eV for P. At saturation the heat on P is 0.17 eV, with chemical potentials, counted from the elements at 0 K, of −1.57 eV for B and −3.60 eV for P, in equilibrium with solid Zr₇Cu₁₀ from the Materials Project, solid Zr₂Cu from the Materials Project, solid Zr₃P from the Materials Project and solid ZrB₂ from the Materials Project. The higher the heat at saturation, the less dissolves there. The other elements' sites weren't calculated, and may be cheaper. The host lies 65 meV per atom above its competing phases of other formulas, and is taken as level with them for the chemical potentials, which is a convention: setting them by the host and some of those phases could move a heat by many times that much.", "Relaxing moves the nearest atoms: 2 P by 0.06 to 0.27 Å inwards; 8 Zr by 0.06 Å inwards on average. The B ends 0.27 Å off the site, and as nearest neighbours has 2 P at 2.14 to 2.89 Å and 8 Zr at 2.64 to 2.81 Å. By the cell's stress and the host's bulk modulus, each atom of B would shrink the crystal by 4.4 Å³, or 23% of a mean atom's volume. This state has no moments, and no run started with one on the solute.", "No site between the atoms was calculated. The cell was relaxed again after the B had been pushed 0.3 Å off its place, so that no symmetry could hold it. That lowered the cell's energy by 0.05 eV for the lone B on P, and the results above are for that form. A lower form may still have been missed. Zero-point motion and the entropy of vibrations are left out."]}, "run_times": {"this_property": ["Choice of a supercell: 3 s on 16 vCPUs (AMD EPYC).", "r²SCAN single point, 7 runs: from 7 s (12 atoms, 768 k-points) to 6.0 min (48 atoms, 192 k-points) on 16 vCPUs, summing to 11 min.", "r²SCAN relaxation in a fixed cell, 4 runs (48 atoms, 3×3×3 k-mesh): from 26 s to 81 s (both of those: 5 steps) on 16 vCPUs, summing to 3.3 min.", "Together these used 3.8 vCPU-hours.", "Its runs, timed or not, include those on the perfect crystal, but not any shared ones behind its elements' energies and its competing phases."]}}